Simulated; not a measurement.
{"formula": "Zr2Ti4Au3N3", "space_group": "C2/c", "property": "Bader charges", "method": {"name": "r²SCAN, with Bader's analysis of the density", "program": "our DFT code", "known_error": "In our tests on over 100 crystals, our DFT code's and VASP's mean charges of an element differed by 0.01 e in the median, and by about 0.3 e at most, in perchlorates, where our DFT code's match a calculation with all the electrons."}, "notes": ["A Bader charge is not an oxidation state: in a salt it's usually smaller, and in an alloy it also counts how the atoms share the space.", "Our own script averages the atoms' charges, and gives any maximum of the density on a bond between two like atoms of a non-metal or metalloid to those atoms.", "Electrons between the atoms, as in an electride, count as an atom's unless the density has a maximum there.", "The values leave out spin–orbit coupling."], "structure": {"cell": {"a": 9.397, "b": 5.425, "c": 13.786, "beta": 103.23}, "sites": [["Zr", "8f", 0.0459, 0.0817, 0.8949], ["Ti", "8f", 0.1092, 0.4107, 0.0782], ["Ti", "8f", 0.227, 0.4195, 0.4219], ["Au", "4e", 0, 0.5045, 0.25], ["Au", "8f", 0.2061, 0.1233, 0.2507], ["N", "4c", 0.25, 0.25, 0], ["N", "8f", 0.0842, 0.2523, 0.4999]], "relaxed_in": "r²SCAN", "starting_structure": "a calculated one from the Open Quantum Materials Database"}, "values": {"mean_charges_e": {"Zr": 1.77, "Ti": 1.56, "Au": -1.32, "N": -1.94}, "mean_basin_volumes_Å3": {"Zr": 13.5, "Ti": 9.4, "Au": 23.5, "N": 12.0}}, "ground_state": {"method": "r²SCAN", "program": "our DFT code", "energy_above_hull_meV_per_atom": 72, "magnetic_order": "none"}, "run_times": {"this_property": ["Our DFT code, r²SCAN single point with Bader charges (24 atoms, 288 k-points): 60 s on 16 vCPUs (Intel Xeon)."]}}